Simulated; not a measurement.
{"material": "A free film of monoclinic (P2₁/c) HfO2 with (111) faces, 4 layers of cations thick, at its crystal's own lattice, bare", "series": ["A free film of monoclinic (P2₁/c) HfO2 with (111) faces, at its crystal's own lattice, bare. What changes is the thickness.", "A free film of HfO2 with faces that come from the fluorite cube's {111}, 4 layers of cations thick, at its crystal's own lattice, bare. What changes is the phase and its face.", "A free film of a compound in the phase monoclinic (P2₁/c) with (111) faces, 4 layers of cations thick, at its crystal's own lattice, bare. What changes is the compound."], "method": "Plane-wave PAW DFT in VASP 6.6.1, with static nuclei and a 600 eV cutoff, on a neutral periodic film of Hf16O32 with 14 Å of vacuum and a dipole correction. It was cut from the crystal's r²SCAN+rVV10 structure (indexed on a cell of 5.087, 5.183 and 5.249 Å at 90.0°, 99.3° and 90.0°), with a face of 7.262 × 7.377 Å at 114.9°. Energies are on a 1×2 k-mesh that is shifted off Γ. Levels are on a 2×2 one with Γ, which can miss a band's edge, and so are HSE06's energies, as differences from r²SCAN+rVV10's. One-shot HSE06 is HSE06's energy and levels on r²SCAN+rVV10's orbitals, without self-consistency. There is no vibrational energy, substrate or electrode. The learned potential PET-MAD, with an electrostatic term of ours, relaxed 272 arrangements of a face on 1 cut between the layers of cations, with the inside held, and then 10 whole films. It also relaxed 3 starts made from the forms that like films take at another thickness or strain, in a smaller cell or in a like compound. With steps from PET-MAD, r²SCAN+rVV10 relaxed 1 structure. No larger cell was searched, and no other phase unless this film or a like one fell into it. Every atom was free, with no symmetry. The other functionals' values are single points on that structure and on its crystal's. By our own marks, a film keeps its phase if at most a twentieth of its middle layers' bonds break, as few are new, and as vectors they lie within 0.42 Å of the crystal's on average. A bond that moves by over 1.2 Å counts as broken.", "known_errors": ["r²SCAN+rVV10's bare surface energies, as means over Wulff shapes, against 17 measured on oxides, nearly all by calorimetry on powders: 28% off on average (our mark is 25%), and 7 are too large in size; the changes between them are 79% off (mark 50%), and 37 of 49 go the right way. This missed our marks. The measurements disagree too: monoclinic ZrO2 has 3.45 J/m² by its heat of solution (Radha et al., 2009), and 1.93 by that of adsorbing water (Drazin and Castro, 2015).", "r²SCAN+rVV10's shifts of the outer atoms, against 18 from diffraction on TiO2, Al2O3, MgO and ZnO: 64% off on average (our mark is 40%), and 12 are too large in size; 16 of 18 have the right sign. This missed our marks.", "The crystals' ionisation energies in HSE06, one-shot or self-consistent, against 9 from photoemission on oxides and GaN: 7% off on average (our mark is 10%), and 3 are too large in size; the changes between them are 71% off (mark 50%), and 24 of 27 go the right way. This missed our marks.", "A search with twice the effort, from another seed, found a lower form, by over 0.02 J/m², in 0 of 40 bare films that keep their phase. The largest gain was 0.00 J/m², or 0% of their mean surface energy.", "The records give the forms so found, but a film with no such start may have missed as much.", "In PBEsol, Quantum ESPRESSO's energies for each area differ from VASP's by 1.1% on average, in 82 of our bare films.", "On average over the 348 of our bare HfO2 films that had both, one-shot HSE06 differs from self-consistent HSE06 by 0.3% in the energy for each area, +0.05 eV (+0.6%) in the ionisation energy and +0.13 eV (+2.5%) in the gap.", "Another code, our DFT code, with its own PAW files, puts the polar, antipolar and tetragonal crystals' r²SCAN+rVV10 energies over the monoclinic's within 2.1 meV per cation of VASP's, and within 3.5%."], "thickness_at_the_crystal's_density_nm": 1.12, "r²SCAN+rVV10_phase": "Of the 84 bonds that its middle has as cut, it has broken 0, and it has made 0 new. As vectors they lie 0.12 Å from the crystal's. The coordination there is 6.7. So it keeps its phase.", "energies": {"about": "The film's energy over that of its crystal, for the area of its two faces, so it's their mean.", "surface_energy_J_per_m2": {"r²SCAN+rVV10": 1.731, "r²SCAN": 1.49, "PBEsol": 1.405, "LDA": 1.65, "one-shot HSE06": 1.355, "HSE06": 1.351, "spread_as_percent_of_the_main_value": 22}, "the_compound's_usual_phase": "monoclinic (P2₁/c)", "the_film's_energy_over_that_phase's_crystal_meV_per_cation": {"r²SCAN+rVV10": 656.4, "r²SCAN": 564.9, "PBEsol": 532.8, "LDA": 625.5, "one-shot HSE06": 513.7, "HSE06": 512.2}}, "r²SCAN+rVV10_stress": {"about": "The film's stress beyond its crystal's, as the mean of its two faces. It's positive where a face would shrink, and x is along the cell's first axis.", "surface_stress_N_per_m": {"xx": 4.92, "yy": 2.25, "xy": -1.4}}, "levels_eV": {"the_top's_vacuum_over_the_bottom's": {"r²SCAN+rVV10": 0.0, "r²SCAN": 0.0, "PBEsol": 0.0, "LDA": 0.0, "HSE06": 0.0}, "about_the_edges": "Against the vacuum beside each face. The film's own edges are its last filled and first empty levels, wherever in the film they lie. The crystal's edges are those of the bulk, placed by the mean potential at the middle layers' cations, so they leave out surface states and confinement.", "the_film's_own_edges": {"r²SCAN+rVV10": {"top": {"ionisation_energy": 7.18, "electron_affinity": 2.55}, "bottom": {"ionisation_energy": 7.18, "electron_affinity": 2.55}, "gap": 4.62}, "one-shot HSE06": {"top": {"ionisation_energy": 7.92, "electron_affinity": 2.1}, "bottom": {"ionisation_energy": 7.92, "electron_affinity": 2.1}, "gap": 5.82}, "HSE06": {"top": {"ionisation_energy": 7.87, "electron_affinity": 2.17}, "bottom": {"ionisation_energy": 7.87, "electron_affinity": 2.17}, "gap": 5.7}}, "the_crystal's_edges": {"r²SCAN+rVV10": {"top": {"ionisation_energy": 7.38, "electron_affinity": 2.82}, "bottom": {"ionisation_energy": 7.38, "electron_affinity": 2.82}, "gap": 4.56}, "one-shot HSE06": {"top": {"ionisation_energy": 8.11, "electron_affinity": 2.36}, "bottom": {"ionisation_energy": 8.11, "electron_affinity": 2.36}, "gap": 5.75}, "HSE06": {"top": {"ionisation_energy": 8.07, "electron_affinity": 2.42}, "bottom": {"ionisation_energy": 8.07, "electron_affinity": 2.42}, "gap": 5.65}}}, "r²SCAN+rVV10_structure": {"about": "Coordinations are Hoppe's effective ones, with their weighted bond lengths. An anion's charge is Bader's, with its hydrogens'. A face's anions are those down to 1.2 Å under its outer layer of cations.", "space_group_within_0.05_A": "P-1", "its_cut_leaves_two_like_faces": true, "the_crystal": {"coordination": 6.8, "bond_A": 2.125, "bader_charge_e": 2.65, "anions": ["4 O on 3 cations at 2.08 Å, -1.30 e", "4 O on 4 cations at 2.19 Å, -1.35 e"]}, "layers_of_cations_from_the_top": {"coordination": [5.6, 6.7, 6.7, 5.6], "bond_A": [2.101, 2.121, 2.121, 2.101], "bader_charge_e": [2.62, 2.65, 2.65, 2.62]}, "spacings_between_them_A": [2.804, 2.819, 2.804], "their_changes_from_the_crystal's_percent": [-0.2, 0.3, -0.2], "each_face's_anions_and_any_foreign_ones_inside": {"top": ["2 O on 2 cations at 1.99 Å, -1.26 e", "4 O on 3 cations at 2.14 Å, -1.33 e", "2 O on 4 cations at 2.20 Å, -1.34 e"], "bottom": ["2 O on 2 cations at 1.99 Å, -1.26 e", "4 O on 3 cations at 2.14 Å, -1.33 e", "2 O on 4 cations at 2.20 Å, -1.34 e"]}, "cell_A": [[7.262, 0.0, 0.0], [-3.105, 6.691, 0.0], [0.0, 0.0, 24.6]], "fractional_positions": {"O": "0.6954 0.9040 0.7163; 0.3400 0.0062 0.7055; 0.8914 0.6267 0.7027; 0.3169 0.5024 0.6949; 0.5451 0.3307 0.6510; 0.9436 0.1975 0.6488; 0.4799 0.8202 0.6304; 0.1193 0.9226 0.6246; 0.0680 0.5664 0.6032; 0.7119 0.6659 0.5952; 0.2602 0.3021 0.5857; 0.6641 0.1547 0.5784; 0.9002 0.9911 0.5363; 0.3020 0.8403 0.5293; 0.8467 0.4800 0.5190; 0.4985 0.5827 0.5098; 0.4256 0.2249 0.4902; 0.0773 0.3276 0.4810; 0.6220 0.9673 0.4707; 0.0238 0.8165 0.4637; 0.2599 0.6529 0.4216; 0.6638 0.5055 0.4143; 0.2121 0.1417 0.4048; 0.8560 0.2412 0.3968; 0.8048 0.8850 0.3755; 0.4441 0.9874 0.3696; 0.9804 0.6101 0.3512; 0.3789 0.4770 0.3490; 0.6071 0.3053 0.3051; 0.0327 0.1809 0.2973; 0.5840 0.8014 0.2945; 0.2287 0.9037 0.2837", "Hf": "0.6332 0.6502 0.6780; 0.1693 0.7121 0.6751; 0.6326 0.0864 0.6679; 0.2266 0.1989 0.6643; 0.9825 0.3007 0.5652; 0.5524 0.3741 0.5606; 0.0143 0.7740 0.5538; 0.5773 0.8439 0.5496; 0.3467 0.9638 0.4504; 0.9097 0.0336 0.4462; 0.3716 0.4335 0.4394; 0.9415 0.5069 0.4348; 0.6974 0.6088 0.3357; 0.2914 0.7212 0.3321; 0.7548 0.0956 0.3249; 0.2909 0.1574 0.3221"}}, "run_times": ["a crystal's r²SCAN+rVV10 relaxation in VASP, with steps from PET-MAD (12 atoms): 473 s on 16 vCPUs (AMD EPYC).", "a search of the faces with the learned potential PET-MAD, 2 runs (48 atoms): 105 to 211 s each on 16 vCPUs (Intel Xeon).", "a film's r²SCAN+rVV10 relaxation in VASP, with steps from PET-MAD (48 atoms): 516 s on 16 vCPUs (AMD EPYC).", "relaxations with the learned potential PET-MAD (48 atoms): 47 s on 8 vCPUs (AMD EPYC).", "a film's single points in VASP, in r²SCAN+rVV10, r²SCAN, PBEsol and the LDA, with Bader's charges by critic2 (48 atoms): 878 s on 16 vCPUs (AMD EPYC).", "a film's one-shot HSE06 single point in VASP, after one in r²SCAN+rVV10 (48 atoms): 874 s on 16 vCPUs (AMD EPYC).", "a film's HSE06 single point in VASP, after one in r²SCAN+rVV10 (48 atoms): 3,980 s on 32 vCPUs (AMD EPYC).", "a crystal's single points in VASP, in r²SCAN+rVV10, r²SCAN, PBEsol and the LDA, with Bader's charges by critic2 (12 atoms): 330 s on 8 vCPUs (AMD EPYC).", "a crystal's one-shot HSE06 single point in VASP, after one in r²SCAN+rVV10, 2 runs (12 atoms): 135 to 345 s each on 8 vCPUs (AMD EPYC).", "a crystal's HSE06 single point in VASP, after one in r²SCAN+rVV10, 2 runs (12 atoms): 583 to 718 s each on 32 vCPUs (AMD EPYC, Intel Xeon).", "a crystal's single points in VASP, in r²SCAN+rVV10, r²SCAN, PBEsol and the LDA, with Bader's charges by critic2 (12 atoms): 176 s on 16 vCPUs (AMD EPYC)."]}